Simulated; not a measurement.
{"material": "amorphous Hf₅₄Sc₂₅La₂₁ oxide", "nominal_atomic_percent": {"Hf": 19.49, "La": 7.58, "O": 63.9, "Sc": 9.03}, "how_its_cells_were_made": "The learned potential PET-MAD-S 1.6 cooled 6 melts of about 97 atoms (starting temperature 4200 to 4400 K) at 91 to 280 K/ps, with its pressure corrected to DFT's, to 45% of their starting temperature, and then to 300 K in a few ps. VASP, in r²SCAN+rVV10 without spin, then relaxed each glass's atoms and volume at 0 K. Springs kept the hot anions from pairing. So fast a quench leaves more disorder than a real glass has, and the composition may really crystallise or unmix.", "cell": "Number 6 of 6. One cell's values scatter about the glass's.", "atoms_in_the_cell": {"Hf": 19, "La": 8, "O": 62, "Sc": 8}, "structure": {"method": "A learned potential's quench, last relaxed in r²SCAN+rVV10 by our DFT code.", "cubic_cell_side_angstrom": 10.827, "positions_angstrom": {"Hf": [[0.69, 8.78, 9.63], [7.93, 8.08, 1.06], [4.48, 3.58, 6.27], [6.97, 10.8, 9.75], [6.86, 0.69, 2.68], [1.19, 3.55, 1.45], [2.04, 6.24, 4.4], [7.72, 3.66, 5.3], [0.48, 7.96, 1.62], [6.58, 0.73, 6.05], [3.78, 6.62, 1.67], [10.12, 6.18, 7.08], [4.75, 6.82, 6.77], [8.41, 2.67, 0.57], [0.47, 1.81, 9.69], [4.59, 3.36, 1.22], [6.07, 5.97, 3.75], [9.9, 5.15, 3.33], [2.22, 8.67, 6.87]], "La": [[8.17, 8.58, 4.41], [3.71, 0.92, 8.31], [3.06, 10.8, 1.13], [6.43, 5.2, 9.69], [2.72, 4.93, 9.19], [9.88, 10.51, 7.16], [0.99, 3.38, 6.01], [4.41, 8.51, 9.8]], "O": [[9.82, 4.23, 1.5], [4.11, 6.88, 3.76], [2.02, 8.78, 0.3], [0.16, 5.74, 5.16], [6.7, 8.95, 10.67], [7.23, 1.86, 4.3], [7.19, 0.91, 0.69], [3.08, 10.5, 3.64], [7.51, 9.8, 6.33], [0.42, 6.87, 10.65], [4.62, 1.47, 5.78], [10.71, 1.75, 0.8], [0.05, 10.65, 9.54], [9.81, 7.14, 2.69], [8.88, 4.47, 6.8], [8.12, 6.27, 0.32], [2.49, 9.64, 8.69], [4.23, 8.64, 1.78], [5.79, 4.28, 4.85], [5.03, 5.08, 2.21], [4.63, 3.48, 10.12], [4.5, 6.39, 10.63], [10.64, 2.15, 7.81], [9.63, 3.43, 4.45], [8.63, 1.52, 6.26], [5.97, 7.43, 8.3], [2.32, 1.46, 10.08], [0.69, 3.85, 10.29], [4.08, 8.71, 6.02], [8.9, 6.52, 8.66], [5.03, 1.59, 2.39], [0.84, 1.48, 4.34], [2.8, 4.7, 0.95], [0.46, 8.02, 7.78], [1.61, 8.11, 4.93], [5.02, 4.99, 7.69], [1.93, 6.9, 2.44], [0.58, 9.9, 2.31], [6.79, 7.48, 2.62], [4.8, 0.01, 10.27], [6.27, 7.11, 5.42], [9.83, 8.9, 0.4], [2.94, 3.07, 7.55], [3.05, 3.33, 4.8], [6.62, 2.87, 6.9], [1.08, 4.61, 3.17], [8.56, 3.94, 9.73], [0.75, 5.1, 7.84], [3.2, 7.2, 8.1], [6.72, 3.52, 0.97], [8.54, 1.46, 9.57], [8.84, 1.5, 2.4], [1.45, 10.46, 6.38], [9.15, 7.77, 6.3], [3.23, 5.61, 5.89], [2.7, 2.3, 1.99], [6.06, 0.46, 8.01], [8.38, 9.64, 8.8], [8.19, 9.83, 2.28], [8.0, 5.34, 4.05], [6.07, 10.25, 4.1], [9.89, 10.3, 4.71]], "Sc": [[9.85, 10.74, 1.35], [9.79, 5.49, 10.29], [1.1, 10.28, 4.37], [3.49, 1.66, 3.92], [7.77, 8.12, 7.74], [9.62, 1.44, 4.27], [8.63, 2.77, 7.99], [4.43, 9.0, 3.91]]}}, "density": {"method": "The volume that VASP's r²SCAN+rVV10 gave after the learned potential's quench.", "known_error": "It was 4% from the measured density (root mean square) in 45 oxide glasses and dense films.", "g_per_cm3": 7.66}, "thermal_conductivity": {"method": "Calculated by the harmonic theory of Allen and Feldman, in r²SCAN+rVV10 without spin, by our plane-wave PAW DFT code. That relaxed the cell's atoms again at its volume, to 0.003 eV/Å, and found its force constants by perturbation theory, at 500 eV and Γ. They were interpolated to 4×4×4 wavevectors, with the long-ranged forces of the Born charges. A mode's diffusivity sums its couplings to the others by the heat flux, and we gave that sum's delta function a Gaussian's standard deviation of 1.1 meV, which is four spacings of the lower half of the modes. The modes have Bose–Einstein statistics, and the structure is frozen at every temperature. Anharmonicity, the long free paths of sound waves, any electrons' heat and a film's interfaces are left out.", "known_error": "It usually reads low, and it failed its check on films. For about 55 bulk oxide glasses at room temperature, it gave a median 0.8 of the measured value, and 0.65 to 1.1 for eight in ten. About a quarter of those were measured as diffusivities, which we multiplied by our own heat capacities. For 19 oxide and nitride films the median was 0.8 too, but that range was 0.5 to 1.6, and it predicted the changes between one laboratory's films no better than assuming none. In–Zn and In–Ga–Zn oxides read 0.45 to 0.75, and no oxide of Hf or Zr could be checked. Other temperatures are nearly unchecked, and the cold values can be much lower still, as Si₃N₄'s was at 100 K.", "cautions": ["Some of these results are doubtful; see the notes after them."], "at_300_k_w_per_m_k": 0.857, "along_x_y_and_z_at_300_k_w_per_m_k": [0.848, 0.804, 0.918], "by_temperature_w_per_m_k": {"100 K": 0.44, "150 K": 0.601, "200 K": 0.718, "250 K": 0.8, "300 K": 0.857, "400 K": 0.926, "500 K": 0.964, "600 K": 0.987}, "notes_on_the_results": {"cautions": ["In this cell, some interpolated modes away from Γ are imaginary, and are left out."]}}, "dielectric_response": {"method": "Perturbation theory in r²SCAN+rVV10 by our DFT code, on a shifted 2×2×2 mesh, with the ions' part from the harmonic modes at Γ. One soft mode can dominate that part in a cell.", "known_error": "These weren't themselves checked against measurements. In 356 oxide cells both constants were a median 2% above those of a method in VASP, whose static constant erred by about 25% against measured oxides. That one was 1.6 to 1.8 times too high for five of nine films with much La or Zr, and only 0.4 to 0.6 of the four highest measured constants, those of Nb₂O₅, SrTa₂O₆, LaLuO₃ and a bismuth borate.", "electronic_dielectric_constant": 4.38, "static_dielectric_constant": 23.4, "mean_born_charges_e": {"Hf": 4.91, "La": 4.22, "O": -2.54, "Sc": 3.79}}, "notes_on_the_results": {"remarks": ["1 of the 6 melts showed Bragg peaks at first, and ended amorphous only when cooled again, faster."]}, "run_times": ["r²SCAN+rVV10 relaxation, perturbation theory with a field and Allen–Feldman sums in our DFT code (97 atoms): 677 s on 16 vCPUs (AMD EPYC)."]}